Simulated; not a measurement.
{"formula": "Y2Zn3Ga", "space_group": "Pmm2", "property": "Bader charges", "method": {"name": "r²SCAN, with Bader's analysis of the density", "program": "our DFT code", "known_error": "In our tests on over 100 crystals, our DFT code's and VASP's mean charges of an element differed by 0.01 e in the median, and by about 0.3 e at most, in perchlorates, where our DFT code's match a calculation with all the electrons."}, "notes": ["Sites are numbered by element in the order of the structure's list, and are given only where an element's atoms differ by 0.05 e or more.", "A Bader charge is not an oxidation state: in a salt it's usually smaller, and in an alloy it also counts how the atoms share the space.", "Our own script averages the atoms' charges, and gives any maximum of the density on a bond between two like atoms of a non-metal or metalloid to those atoms.", "Electrons between the atoms, as in an electride, count as an atom's unless the density has a maximum there."], "values": {"mean_charges_e": {"Y": 1.63, "Zn": -0.76, "Ga": -0.98}, "charges_of_unlike_sites_e": {"Zn1": -0.79, "Zn2": -0.74, "Zn3": -0.77}, "mean_basin_volumes_Å3": {"Y": 16.4, "Zn": 21.2, "Ga": 23.7}}, "structure": {"cell": {"a": 3.613, "b": 4.379, "c": 7.594}, "sites": [["Y", "1a", 0, 0, 0], ["Y", "1b", 0, 0.5, 0.4995], ["Zn", "1c", 0.5, 0, 0.3318], ["Zn", "1c", 0.5, 0, 0.6632], ["Zn", "1d", 0.5, 0.5, 0.1697], ["Ga", "1d", 0.5, 0.5, 0.8344]], "relaxed_in": "r²SCAN", "starting_structure": "a calculated one from the Alexandria database"}, "ground_state": {"method": "r²SCAN", "program": "our DFT code", "energy_above_hull_meV_per_atom": 21, "magnetic_order": "none"}, "run_times": {"this_property": ["Our DFT code, r²SCAN single point with Bader charges (6 atoms, 770 k-points): 41 s on 4 vCPUs (AMD EPYC)."]}}